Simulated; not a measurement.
{"formula": "Sr2CoTcO6", "space_group": "P-1", "property": "band gap", "method": {"name": "HSE06, without phonons or spin–orbit coupling", "program": "dft", "known_error": "In our tests on 44 magnetic insulators of 3d metals, HSE06 missed the measured gap, mostly an edge of absorption, by 0.7 eV on average, and was usually too wide."}, "notes": ["Whether the gap is direct is judged in the zone of the magnetic cell, which is twice as large as the crystal's primitive cell and folds its bands.", "An atomic sphere holds only a third to three quarters of a 4d or 5d ion's spin.", "The remaining notes are on the crystal's structure and ground state.", "r²SCAN+U can choose the wrong magnetic order, or give one to a crystal that really has none.", "With a U, an order of the d orbitals can distort a crystal far more than it really does."], "caution": "Some of these results are doubtful; see the notes after them.", "values": {"band_gap_eV": 1.38, "gap_type": "indirect", "least_direct_gap_eV": 1.48, "sizes_of_the_largest_moments_within_atomic_spheres_μB": {"Co": 2.64, "Tc": 0.53, "O": 0.1}}, "structure": {"cell": {"a": 5.504, "b": 5.52, "c": 5.557, "alpha": 119.1, "beta": 119.24, "gamma": 90.36}, "sites": [["Sr", "2i", 0.2518, 0.7502, 0.5019], ["Co", "1a", 0, 0, 0], ["Tc", "1e", 0.5, 0.5, 0], ["O", "2i", 0.2228, 0.2974, 0.9966], ["O", "2i", 0.2525, 0.2728, 0.5195], ["O", "2i", 0.3027, 0.7907, 0.0195]], "relaxed_in": "r²SCAN+U (U = 2.3 eV on Co)", "starting_structure": "a calculated one, made by putting other elements into a structure from the Materials Project or the Crystallography Open Database and relaxing it with the learned potential PET-OMat"}, "ground_state": {"method": "r²SCAN+U", "program": "dft", "energy_above_hull_meV_per_atom": 0, "band_gap_eV": 0.25, "magnetic_order": "antiferromagnetic"}, "notes_on_the_results": {"notes": ["HSE06 can hold up moments and open a false gap in a compound of a 4d or 5d metal that is really a metal, as many ruthenates and molybdates are.", "The remaining notes are on the crystal's structure and ground state.", "The crystal's relaxation began in space group I4/m with 10 atoms in the primitive cell, and didn't keep that symmetry."]}, "run_times": {"this_property": ["HSE06 single point with band energies, 2 runs (20 atoms, 32 k-points, spin-polarised): 1.9 min (bands at 7 k-points) and 2.6 min (bands at 5 k-points) on 16 vCPUs (Intel Xeon)."]}}